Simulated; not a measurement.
{"formula": "MnPaReO6", "space_group": "P-31c", "property": "band gap", "method": {"name": "HSE06, without phonons or spin–orbit coupling", "program": "dft", "known_error": "In our tests on 44 magnetic insulators of 3d metals, HSE06 missed the measured gap, mostly an edge of absorption, by 0.7 eV on average, and was usually too wide."}, "notes": ["The least direct gap is taken within one spin.", "Spin–orbit coupling, which is left out, may narrow this gap, as it does those of UO₃'s forms by 0.4 to 1.0 eV (Wei et al., 2025).", "Without it, HSE06's gaps for four of those are 0.3 to 1.3 eV wider than the measured ones.", "HSE06's band edges were sought on its k-mesh, at points where the ground state's bands lie at or near their edges, and where its own levels pointed to a narrower gap. So a place that symmetry doesn't fix is usually taken from those bands, and is only rough.", "An atomic sphere holds only a third to three quarters of a 4d or 5d ion's spin.", "Coordinates of k are in the reciprocal axes of the conventional cell.", "The remaining notes are on the crystal's structure and ground state.", "Few compounds of Pa have been made, so a missing competing phase is likelier than usual.", "The magnetic orders were compared without spin–orbit coupling, which is strong on Re, and can change which is lowest.", "r²SCAN+U can choose the wrong magnetic order, or give one to a crystal that really has none."], "caution": "Some of these results are doubtful; see the notes after them.", "structure": {"cell": {"a": 5.444, "c": 8.973}, "sites": [["Mn", "2b", 0, 0, 0], ["Pa", "2c", "1/3", "2/3", 0.25], ["Re", "2d", "2/3", "1/3", 0.25], ["O", "12i", 0.031, 0.3615, 0.6313]], "relaxed_in": "r²SCAN+U (U = 1.7 eV on Mn)", "starting_structure": "a calculated one from the Alexandria database"}, "values": {"band_gap_eV": 1.5, "gap_type": "indirect", "valence_top_at": "Γ", "conduction_bottom_at": "L", "least_direct_gap_eV": 1.57, "least_direct_gap_at": "near k = (0.25, 0.25, 0.5)", "band_gap_with_spin_orbit_eV": null, "sizes_of_the_largest_moments_within_atomic_spheres_μB": {"Mn": 4.25, "Re": 0.82}}, "ground_state": {"method": "r²SCAN+U", "program": "dft", "energy_above_hull_meV_per_atom": 159, "band_gap_eV": 0.38, "band_gap_with_spin_orbit_eV": 0.38, "magnetic_order": "ferrimagnetic", "kind_of_order_is_decided_in_this_method": false}, "notes_on_the_results": {"notes": ["Both edges belong to the minority spin.", "HSE06 can hold up moments and open a false gap in a compound of a 4d or 5d metal that is really a metal, as many ruthenates and molybdates are.", "HSE06 with spin–orbit coupling isn't set up here for magnets. The change that the coupling makes in r²SCAN+U would leave a gap of 1.50 eV, but what it does to this partly filled shell there needn't hold in HSE06.", "The remaining notes are on the crystal's structure and ground state.", "The magnetic order is undecided, since the states that were compared may fill their orbitals differently.", "A distortion to a lower symmetry strains the crystal by up to 0.6% and shifts atoms by up to 0.05 Å, which is averaged out in the structure that is given."]}, "run_times": {"this_property": ["HSE06 single point with band energies (18 atoms, 32 k-points, bands at 4 k-points, spin-polarised): 4.2 min on 16 vCPUs (AMD EPYC)."]}}